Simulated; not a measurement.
{"property": "adsorption energy", "adsorbate": "BCl3", "adsorbate_name": "boron trichloride", "adsorbate_formula": "BCl3", "surface": "bare ZrN(100)", "series": ["Adsorption of BCl3 on the bare (100) faces of cubic nitrides and carbides, changing the compound"], "definition": "The energy of the slab with one adsorbate, less those of the relaxed clean slab and the free adsorbate, so that a negative one means binding. It has no zero-point, thermal or spin–orbit term.", "method": "Plane-wave PAW DFT in our DFT code, with a dipole correction and Gaussian smearing of 0.2 eV, extrapolated to none. r²SCAN+rVV10 relaxed the slabs at a cutoff of 570 eV with a shifted 2×2 mesh, and their energies are single points with a Γ-centred 3×3 mesh. rev-vdW-DF2 and vdW-DF2 each relaxed the lowest structure and its references again, with no search of its own (so a looser form may be lower in it) and with the slab scaled to its own lattice, at 510 eV (570 for vdW-DF2). VASP 6.6.1 repeated the main single points at 600 eV, from two starts of the spins and with a free moment. Its slabs had real-space projectors, and each of their starts began with a rough run in RPBE. The free adsorbate is in a box, at Γ with 0.01 eV of smearing. Our DFT code's cutoffs are the middle of a smooth edge, and its single points have its search for lower electronic states. The slab's runs have no spin.", "slab": "The slab was cut from the bulk crystal, with 4 atomic layers. The lowest 2 are held at the bulk's places. Its cell has 52 Zr and 52 N, and one adsorbate on one side, which is 0.73 per nm².", "search": "The learned potential PET-MAD with D3 and another learned potential proposed poses from 208 starts and 48 further moves. DFT took a few steps in 7 trials, and went on to relax 2. The search was for the whole molecule, and didn't look for its reactions, whose products may lie much lower. Starts were put in contact, so a barrier may lie between the gas and a structure here.", "known_errors": "Against 5 measured energies of small molecules on RuO₂, IrO₂ and TiN, r²SCAN+rVV10 failed our check. It missed them by 0.47 eV on average (41% of their mean), mostly binding too strongly. The other methods' errors in the energies were 31% in rev-vdW-DF2, 17% in vdW-DF2 and 36% in RPBE. None of those adsorbates had B or Cl. Against the RPA on its own structures, on Cu, Ru, Mo and TiN, r²SCAN+rVV10 bound molecules more strongly by 0.42 eV on average (44%, in 38 cases), and atoms and radicals by 0.45 eV (12%, in 17). rev-vdW-DF2 did so by 21% and 13%. In 70 random cases, two searches that were at least as thorough as this one differed by over 0.05 eV in five (by up to 1.2 eV, or about 50%), and in a sixth only one of them found a minimum with the molecule whole. So a lower structure is missed in a few per cent or more. In 25 cases, 1.3 to 2 times the area moved the energy by 0.02 eV on average (1%), and 0.19 at most. On ten metallic faces two more held layers moved CO's and O's energies by 0.06 eV on average (2%), and by 0.13 at most.", "adsorption_energy_eV": {"r²SCAN+rVV10": -3.08, "rev-vdW-DF2": -2.74, "vdW-DF2": null, "r²SCAN+rVV10 in VASP": -3.05}, "why_null": {"vdW-DF2": "It didn't keep this form in that functional. It is split into BCl2 (bonded to the surface's N and Zr) and Cl (bonded to the surface's Zr). Within the adsorbate 1 B–Cl bond opened."}, "agreement": "The 2 functionals agree on the sign. They span 0.34 eV, or 11% of r²SCAN+rVV10's value.", "log10_of_the_desorption_rate_per_s": {"about": "Only an estimate, which takes the binding energy for the barrier. Its prefactor of 1e16 per second is assumed, and could be off by two or three powers of ten. Each 0.1 eV of error in the energy is about another, and r²SCAN+rVV10 mostly binds too strongly, so the true rate is probably higher, and may lie outside the range. A reaction may come first.", "150 °C": {"r²SCAN+rVV10": -21, "range_over_the_functionals": [-21, -17]}, "300 °C": {"r²SCAN+rVV10": -11, "range_over_the_functionals": [-11, -8]}}, "in_r²SCAN+rVV10": {"geometry": {"about": "A bond here is a distance within 0.4 Å of the sum of two covalent radii, or 0.3 Å with H.", "binding": "3 of its Cl are each bonded to 1 Zr of the surface; its B is bonded to 1 N of the surface.", "bonds_to_the_surface": {"adsorbate Cl (which had bonds to 1 B) to surface Zr (which had 5 N among its neighbours)": {"ang": [2.62, 2.83, 2.83], "bond_index_ICOBI": [0.35, 0.24, 0.24]}, "adsorbate B (which had bonds to 3 Cl) to surface N (which had bonds to 5 Zr)": {"ang": [1.45], "bond_index_ICOBI": [1.17]}}, "height_of_its_lowest_B_over_the_outermost_N_and_Zr_ang": 1.78, "its_most_changed_bonds_free_and_adsorbed_ang": {"B–Cl": [[1.739, 2.016], [1.739, 1.932], [1.739, 1.932]]}, "angles_free_and_adsorbed_deg": {"at its bonded B": [[120.0, 120.0, 120.0], [100.3, 100.4, 108.8]]}, "largest_move_in_the_slab_but_for_H_ang": {"N": 0.28}, "shortest_distance_to_its_periodic_images_ang": 8.61}, "parts_of_the_energy_eV": {"straining_the_slab": 0.56, "straining_the_adsorbate": 3.17, "joining_the_two_in_those_shapes": -6.81}, "rVV10's_term_within_the_whole_eV": -0.44, "bader_charges_e": {"net_on_the_adsorbate's_atoms": -0.12, "at_its_closest_bonds_before_and_after": {"adsorbate B (which had bonds to 3 Cl)": [2.12, 2.03], "surface N (which had bonds to 5 Zr)": [-1.93, -2.17], "adsorbate Cl (which had bonds to 1 B)": [-0.71, -0.69], "surface Zr (which had 5 N among its neighbours)": [1.99, 2.03]}}, "dipole_of_the_free_adsorbate_debye": 0.0, "work_function_clean_and_covered_eV": [2.29, 2.96], "d_band_centre_of_the_clean_site_from_the_fermi_level_eV": {"Zr": 1.4}, "vibrations": {"about": "Harmonic and unscaled. The slab is fixed but for atoms bonded to the adsorbate (unless 6.5 or more times as heavy as their partner), so some modes are partly the slab's. The zero-point change is with all of it fixed. The adsorbed list has only modes with over 12% of their kinetic energy on the adsorbate. Modes against the surface are rough, and those under 100 cm⁻¹ aren't listed.", "free_per_cm": [956, 953, 471, 455, 254, 254], "adsorbed_per_cm": [1027, 586, 544, 464, 441, 376, 286, 260, 240, 229, 200, 196, 192, 189, 184, 179, 135], "change_of_zero_point_energy_on_adsorption_eV": 0.01}, "other_relaxed_structures": [{"binding": "Its B is bonded to 1 Zr of the surface; 2 of its Cl are each bonded to 1 Zr of the surface.", "closest_bonds": ["adsorbate B (which had bonds to 3 Cl) to surface Zr (which had 5 N among its neighbours), 2.49 Å", "adsorbate Cl (which had bonds to 1 B) to surface Zr (which had 5 N among its neighbours), 2.67 Å"], "energy_from_the_same_zero_eV": -2.43}], "structure": {"about": "In Å, from the slab's nearest atom, with z along the outward normal.", "cell_ang": [[11.67, 0.0, 0.0], [0.0, 11.67, 0.0], [0.0, 0.0, 28.0]], "adsorbate": ["B -0.03 0.13 1.44", "Cl -0.39 1.95 2.22", "Cl -1.42 -0.90 2.29", "Cl 1.66 -0.28 2.29"], "nearest_atoms_of_the_slab": ["N 0.00 0.00 0.00", "Zr -0.46 2.32 -0.37", "Zr 2.34 0.41 -0.36", "Zr -2.33 -0.51 -0.36", "Zr 0.47 -2.36 -0.41", "N -1.79 -2.75 -0.34", "N 2.72 -1.86 -0.34", "N 1.82 2.67 -0.31", "N -2.71 1.76 -0.31", "N -0.90 4.47 -0.29"]}}, "as_the_other_functionals_relaxed_it": {"rev-vdW-DF2": {"lattice_longer_by_percent": 0.0, "bond_from_its_Cl_to_Zr_ang": 2.62}}, "orbital_levels_from_the_vacuum_eV": {"about": "An empty level within 1.2 eV of the vacuum is left out.", "r²SCAN+rVV10": {"free_adsorbate": {"highest_filled": -8.0, "lowest_empty": -2.4}}}, "runs_below": "They are those on the slab with its adsorbate, and any that ran out of memory. The references' had like inputs, and are left out with their warnings. The first steps were stopped after six on purpose, which our DFT code can call a failure.", "run_times": ["relaxations with a learned potential, and not DFT (108 atoms): 14 s on one shared H100.", "search for poses with the learned potential PET-MAD-S 1.6.0 and D3 (108 atoms): 535 s on 16 vCPUs (AMD EPYC).", "r²SCAN+rVV10 first steps from several poses in our DFT code, 2 runs (108 atoms): 909 to 3,103 s each on 8 vCPUs (AMD EPYC, Intel Xeon).", "r²SCAN+rVV10 forces at displaced structures, for vibrations, in our DFT code (108 atoms): 11,913 s on 8 vCPUs (Intel Xeon).", "r²SCAN+rVV10 single point in our DFT code, 2 runs (108 atoms): 352 to 1,104 s each on 16 vCPUs (Intel Xeon).", "rev-vdW-DF2 relaxation in our DFT code (108 atoms): 183 s on 8 vCPUs (Intel Xeon).", "rev-vdW-DF2 single point in our DFT code (108 atoms): 66 s on 16 vCPUs (AMD EPYC).", "vdW-DF2 relaxation in our DFT code (108 atoms): 774 s on 8 vCPUs (Intel Xeon).", "vdW-DF2 single point in our DFT code (108 atoms): 118 s on 16 vCPUs (AMD EPYC)."]}